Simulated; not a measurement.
{"formula": "Y2AgBiO6", "space_group": "R3", "property": "effective masses", "method": {"name": "r²SCAN without spin–orbit coupling or phonons, as the bare bands' conductivity masses, averaged over each edge's carriers at 300 K", "program": "The DFT code and BoltzTraP2 26.3.1"}, "notes": ["A carrier's mass is the harmonic mean over directions.", "The distance to the next band is the least at one k-point, among the states within 0.1 eV of the edge.", "Coordinates of k are in the reciprocal axes of the conventional cell.", "The remaining notes are on the crystal's structure and ground state.", "r²SCAN puts Cu's and Ag's filled d levels too high, so such a compound's gap is typically 0.8 to 1.5 eV too narrow, and can close."], "caution": "Some of these results are doubtful; see the notes after them.", "values": {"electron_mass_mₑ": 0.56, "electron_density_of_states_mass_mₑ": 0.54, "effective_density_of_conduction_states_at_300_K_per_cm3": 1e+19, "conduction_bottom_at": "Γ", "distance_to_the_next_conduction_band_eV": 3.44, "hole_mass_mₑ": 7.6, "hole_masses_by_direction_mₑ": {"in the ab plane": 5.9, "along c": 17}, "hole_density_of_states_mass_mₑ": 13, "effective_density_of_valence_states_at_300_K_per_cm3": 1.2e+21, "valence_top_at": "zone-boundary point k = (0.5, 0, 0.5)", "distance_to_the_next_valence_band_eV": 0.1}, "structure": {"cell": {"a": 5.77, "c": 15.397}, "sites": [["Ag", "3a", 0, 0, 0], ["Y", "3a", 0, 0, 0.2387], ["Y", "3a", 0, 0, 0.7481], ["Bi", "3a", 0, 0, 0.5428], ["O", "9b", 0.0186, 0.3372, 0.1476], ["O", "9b", 0.076, 0.7011, 0.3039]], "relaxed_in": "r²SCAN", "starting_structure": "a calculated one from the Alexandria database"}, "ground_state": {"method": "r²SCAN", "program": "dft", "energy_above_hull_meV_per_atom": 82, "magnetic_order": "none"}, "notes_on_the_results": {"notes": ["The gap of these bands, 1.05 eV, is well under HSE06's with spin–orbit coupling, 2.08, so their edges may be other states than the real ones, or have other shapes."], "on_the_method": {"known_error": "We have no test on bands as narrow as its holes', whose masses depend strongly on the functional, and whose real carriers often hop as small polarons."}}, "run_times": {"this_property": ["r²SCAN single point with band energies, 2 runs (10 atoms, 4×4×4 k-mesh): 13 s (bands at 58 k-points) and 15 s (bands at 60 k-points) on 4 vCPUs (AMD EPYC).", "r²SCAN single point with band energies, 3 runs (10 atoms, 4×4×4 k-mesh): from 11 s to 25 s (both of those: bands at 320 k-points) on 16 vCPUs (AMD EPYC), summing to 51 s.", "BoltzTraP2, band interpolation and Boltzmann transport (10 atoms, 3 bands, 373 irreducible k-points): 6 s on 4 vCPUs (AMD EPYC).", "Together these used 16 vCPU-minutes."]}}